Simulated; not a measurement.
{"formula": "C14H14CuIN2O2", "space_group": "Pc", "property": "orbital make-up of the electronic states", "method": {"name": "r²SCAN+rVV10, with Löwdin's projections of the states", "program": "our DFT code", "known_error": "In our tests on 61 crystals, our DFT code and VASP agreed within 0.05 eV on a centre and 1 point on a share nine times in ten, but another choice of orbitals often changes a share by 10 to 60% of itself, and typically moves a centre by 0.1 eV, or by 0.3 for an early metal's d and 0.7 for a metal's p."}, "notes": ["Our DFT code projects the states on free atoms' orbitals, made orthogonal by Löwdin's method, and our own script averages over energy, so counts and shares are approximate.", "A shell's centre is the mean energy of the middle 80% of its filled states, over all its element's atoms, and its marks are the means around their 10% and 90% points. Its count includes its share of the bonds, so a formally empty shell has one too.", "What a shell has below the lowest energy that is counted, as in the 2s bands of N, O and F, is left out, so its count can be short.", "Energies are from the valence-band top, and states are counted down to −12 eV. A shell may have gaps between its marks, so its centre is a mean and needn't be a level. Weight in a distant band can pull a mark far out, and the centre too.", "The shares of the highest filled and the lowest empty state are means over any states that are degenerate with them. Those within 0.3 eV can differ, since a flatter band nearby can outweigh that state.", "The rest of the states lies in shells that aren't named, such as most elements' outer s, or in no orbital, as between the atoms. Most metals' empty p shells aren't projected on, so their neighbours' counts and shares take in part of that weight.", "These states are calculated without spin–orbit coupling, which would split I 5p.", "The remaining notes are on the crystal's structure and ground state.", "r²SCAN binds monovalent Cu in halides too weakly against divalent Cu and the metal, by 0.3 to 0.5 eV for each Cu atom in our tests against measurement. So it makes the real CuCl, CuBr and CuI unstable, and halides with less Cu too stable.", "r²SCAN+rVV10 puts Cu's and Ag's filled d levels too high, so such a compound's gap is typically 0.6 to 1.1 eV too narrow, and can close."], "structure": {"cell": {"a": 12.209, "b": 4.103, "c": 14.932, "beta": 107.27}, "sites": [["N", "2a", -0.0001, 0.0294, -0.0014], ["N", "2a", 0.2717, 0.024, 0.5642], ["H", "2a", 0.0788, 0.2641, 0.6122], ["H", "2a", 0.1921, 0.2718, 0.1384], ["H", "2a", 0.328, 0.1622, 0.292], ["H", "2a", 0.3665, 0.321, 0.504], ["H", "2a", 0.4076, 0.1652, 0.914], ["H", "2a", 0.5148, 0.1323, 0.423], ["H", "2a", 0.5205, 0.4302, 0.6534], ["H", "2a", 0.5543, 0.2542, 0.9763], ["H", "2a", 0.7133, 0.264, 0.2712], ["H", "2a", 0.7554, 0.1187, 0.7366], ["H", "2a", 0.7545, 0.451, 0.9676], ["H", "2a", 0.8612, 0.1791, 0.2832], ["H", "2a", 0.9059, 0.3257, 0.8917], ["H", "2a", 0.9438, 0.1449, 0.7], ["Cu", "2a", 0.1355, 0.0007, 0.4505], ["C", "2a", 0.0068, 0.103, 0.5824], ["C", "2a", 0.2648, 0.1128, 0.1441], ["C", "2a", 0.3428, 0.0522, 0.2307], ["C", "2a", 0.3639, 0.2126, 0.5695], ["C", "2a", 0.4359, 0.1507, 0.7361], ["C", "2a", 0.4479, 0.2772, 0.6527], ["C", "2a", 0.4972, 0.1296, 0.9161], ["C", "2a", 0.5173, 0.2518, 0.8276], ["C", "2a", 0.7555, 0.2725, 0.1428], ["C", "2a", 0.7723, 0.1436, 0.2399], ["C", "2a", 0.8259, 0.294, 0.002], ["C", "2a", 0.8373, 0.1695, 0.0914], ["C", "2a", 0.9087, 0.2215, 0.9591], ["C", "2a", 0.9294, 0.0366, 0.6313], ["O", "2a", 0.5955, 0.4394, 0.8292], ["O", "2a", 0.6788, 0.4652, 0.1063], ["I", "2a", 0.1358, 0.4997, 0.8426]], "relaxed_in": "r²SCAN+rVV10", "starting_structure": "a measured one from the Crystallography Open Database"}, "values": {"filled_shells": {"N 2p": {"electrons_per_atom": 3.2, "centre_eV": -5.69, "lower_mark_eV": -8.6, "upper_mark_eV": -2.9}, "H 1s": {"electrons_per_atom": 0.6, "centre_eV": -6.69, "lower_mark_eV": -9.5, "upper_mark_eV": -4.8}, "Cu 3d": {"electrons_per_atom": 9.7, "centre_eV": -1.11, "lower_mark_eV": -3.2, "upper_mark_eV": -0.2}, "C 2p": {"electrons_per_atom": 2.5, "centre_eV": -6.23, "lower_mark_eV": -9.3, "upper_mark_eV": -2.9}, "O 2p": {"electrons_per_atom": 4.5, "centre_eV": -4.9, "lower_mark_eV": -8.2, "upper_mark_eV": -2.1}, "I 5p": {"electrons_per_atom": 5.6, "centre_eV": -2.36, "lower_mark_eV": -3.7, "upper_mark_eV": -0.4}}, "shares_within_0.3_eV_of_the_valence_band_top_percent": {"Cu 3d": 63, "I 5p": 19, "N 2p": 8, "C 2p": 4, "H 1s": 1, "the rest": 5}, "shares_within_0.3_eV_of_the_conduction_band_bottom_percent": {"C 2p": 59, "N 2p": 16, "O 2p": 16, "Cu 3d": 4, "H 1s": 2, "I 5p": 1, "the rest": 3}, "shares_of_the_highest_filled_state_percent": {"Cu 3d": 51, "I 5p": 31, "C 2p": 8, "N 2p": 5, "O 2p": 1, "the rest": 3}, "shares_of_the_lowest_empty_state_percent": {"C 2p": 60, "O 2p": 16, "N 2p": 15, "Cu 3d": 3, "H 1s": 3, "the rest": 3}}, "ground_state": {"method": "r²SCAN+rVV10", "program": "our DFT code", "energy_above_hull_meV_per_atom": 211, "magnetic_order": "none"}, "notes_on_the_results": {"notes": ["The remaining notes are on the crystal's structure and ground state.", "Its volume ends 6% smaller than in the measured structure from which it began. The calculation leaves out thermal and zero-point expansion."]}, "run_times": {"this_property": ["Our DFT code, r²SCAN+rVV10 single point with density of states (68 atoms, 63 k-points, 280-point k-mesh for the density of states): 5.0 min on 16 vCPUs (AMD EPYC)."]}}